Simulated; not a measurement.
{"material": "Pb(111) on Ta-ended TaN(10−12) (tungsten carbide structure)", "family": "metal films on conducting carbides and nitrides", "design": {"metal": "Pb(111)", "substrate": "theta-TaN(10-12):Ta"}, "interface": "Pb(111) on Ta-ended TaN(10−12) (tungsten carbide structure)", "metal_structure": "fcc", "model": "A clean film on a clean face, at 0 K. It is strained to a common cell with at least six of its atoms to a layer, and never to a smaller one or a multiple of that, even where the two lattices match, so it usually meets the face at many different sites. The work of adhesion is the work to part them, or twice the metal's surface energy if that is less. The contact angle follows from it by the Young–Dupré equation.", "method": "r²SCAN+rVV10 with PAW at 450 eV, in the DFT code. The learned potential PET-MAD searched for the face's reconstruction and the film's placing, and DFT relaxed the lowest that it found, with the ceramic's lower half held and the film's outer layers rigid. There is no dipole correction. Each material's crystal and surface energy, and an insulator's band edges, were calculated once beforehand, and aren't among this design's timed runs.", "check_against_measurements": {"summary": "The work of adhesion was compared with published wetting, mostly read at second hand (Samsonov 1980, Xiao 1996, Nicholas 1998, Frage 2002, and others). Nearly all is of liquid drops, whose works were divided by 0.78, the median ratio of the liquids' measured tensions to the calculated surface energies. Only six pairs on these crystals were scored, too few for a verdict. Changes between Ag, Cu, Co and Ni on TiN were 0.89 J/m² off, against 1.68 for predicting none. The one change of substrate was 2.7 J/m² off, against a single doubtful angle for Co on ZrN, so the least change is supported only for a change of metal. On TiN and TiC, Ag, Cu, Co and Sn came out 0.5 to 1.2 J/m² too high. Pairs that reacted in the laboratory or were disputed were left out, though some are allowed here, such as Co on TiC. The angle was not scored, and the height is unchecked. Those six are all on the rock salt structure. Two that were found later, Cu on Mo₂C and Ag on Ti₂SnC, were missed by 0.1 and 0.2 J/m². The second was calculated to wet fully, so its value is just twice silver's surface energy. The other structures are unchecked, as are films of Sb, Bi and compounds.", "properties": {"work of adhesion": {"bar": "missed, with an error in a change of 1.30 J/m² where at most 0.45 was allowed, on 4 independent changes where 8 were needed", "least_change_taken_as_resolved": "1.5 J/m²"}}}, "warnings": ["This face's ending names its highest atoms, or an ionic crystal's highest cation, which needn't make up its whole outer plane."], "work_of_adhesion_J_per_m2": 0.93, "work_to_part_J_per_m2": 2.28, "work_to_part_before_sides_relax_J_per_m2": 2.75, "work_to_part_by_PET_MAD_J_per_m2": 2.31, "given_back_as_sides_relax_J_per_m2": {"film": 0.35, "ceramic": 0.13}, "contact_angle_degrees": 0, "metal_surface_energy_J_per_m2": 0.47, "ceramic_surface_energy_mean_of_both_faces_J_per_m2": 3.75, "first_layer_above_highest_ceramic_atom_angstrom": 2.21, "first_layer_to_nearest_ceramic_atom": {"Pb–N": {"least_angstrom": 3.12, "mean_angstrom": 3.59, "film_atoms": 10, "film_atoms_near_the_least": 5, "near_means_within_angstrom": 0.35}, "Pb–Ta": {"least_angstrom": 2.91, "mean_angstrom": 3.04, "film_atoms": 10, "film_atoms_near_the_least": 9, "near_means_within_angstrom": 0.35}}, "in_the_top_angstrom_of_a_cell_of_the_bare_face": "1 Ta and 1 N", "area_angstrom2": 102.6, "film_principal_strains": [-0.0006, -0.0342], "angle_as_laid_between_film_shortest_in_plane_bond_and_face_shortest_repeat_degrees": 30.9, "k_mesh": [4, 2, 1], "crystals": ["TaN is indexed in P-6m2, with a = 2.930 Å, c = 2.880 Å, as DFT relaxed it. It started from the Crystallography Open Database's entry 1538016, which PET-MAD relaxed first."], "structure_relaxed_by_PET_MAD": {"cell_angstrom": [[2.629, 5.237, 0.0], [-15.643, 7.855, 0.0], [0.0, 0.0, 30.702]], "elements": ["N", "N", "N", "N", "N", "N", "Ta", "Ta", "Ta", "Ta", "Ta", "Ta", "N", "N", "N", "N", "N", "N", "Ta", "Ta", "Ta", "Ta", "Ta", "Ta", "N", "N", "N", "N", "N", "N", "Ta", "Ta", "Ta", "Ta", "Ta", "Ta", "N", "N", "N", "N", "N", "N", "Ta", "Ta", "Ta", "Ta", "Ta", "Ta", "N", "N", "N", "N", "N", "N", "Ta", "Ta", "Ta", "Ta", "Ta", "Ta", "N", "N", "N", "N", "N", "N", "Ta", "Ta", "Ta", "Ta", "Ta", "Ta", "N", "N", "N", "N", "N", "N", "Ta", "Ta", "Ta", "Ta", "Ta", "Ta", "Pb", "Pb", "Pb", "Pb", "Pb", "Pb", "Pb", "Pb", "Pb", "Pb", "Pb", "Pb", "Pb", "Pb", "Pb", "Pb", "Pb", "Pb", "Pb", "Pb", "Pb", "Pb", "Pb", "Pb", "Pb", "Pb", "Pb", "Pb", "Pb", "Pb", "Pb", "Pb", "Pb", "Pb", "Pb", "Pb", "Pb", "Pb", "Pb", "Pb"], "positions_angstrom": [[-5.048, 4.174, 5.5], [-10.262, 6.792, 5.5], [0.167, 1.555, 5.5], [-3.733, 6.792, 5.5], [-8.947, 9.41, 5.5], [1.482, 4.174, 5.5], [-1.351, 0.678, 6.269], [-6.566, 3.297, 6.269], [-11.78, 5.915, 6.269], [-0.037, 3.297, 6.269], [-5.251, 5.915, 6.269], [-10.466, 8.533, 6.269], [-1.908, 4.236, 6.782], [-7.122, 6.854, 6.782], [-12.336, 9.473, 6.782], [-3.222, 1.618, 6.782], [-8.437, 4.236, 6.782], [-13.651, 6.854, 6.782], [-3.826, 3.561, 7.394], [-9.041, 6.179, 7.394], [-14.255, 8.797, 7.394], [-2.512, 6.179, 7.394], [-7.726, 8.797, 7.394], [-12.941, 11.416, 7.394], [-0.613, 1.947, 8.01], [-5.828, 4.566, 8.01], [-11.042, 7.184, 8.01], [0.702, 4.566, 8.01], [-4.513, 7.184, 8.01], [-9.728, 9.802, 8.01], [-2.552, 1.282, 8.775], [-7.767, 3.9, 8.775], [-12.982, 6.518, 8.775], [-1.238, 3.9, 8.775], [-6.452, 6.518, 8.775], [-11.667, 9.137, 8.775], [-3.176, 4.873, 9.154], [-8.39, 7.491, 9.154], [-13.605, 10.11, 9.154], [-4.491, 2.255, 9.154], [-9.705, 4.873, 9.154], [-14.92, 7.491, 9.154], [0.093, 1.593, 10.014], [-5.118, 4.21, 10.01], [-10.333, 6.828, 10.007], [1.409, 4.211, 10.012], [-3.804, 6.828, 10.012], [-9.02, 9.448, 10.008], [-1.852, 2.568, 10.462], [-7.068, 5.187, 10.448], [-12.268, 7.798, 10.471], [-0.527, 5.181, 10.482], [-5.745, 7.801, 10.467], [-10.967, 10.423, 10.448], [-3.808, 1.914, 11.28], [-9.024, 4.527, 11.262], [-14.234, 7.146, 11.261], [-2.495, 4.528, 11.279], [-7.707, 7.149, 11.262], [-12.919, 9.764, 11.262], [0.774, 2.886, 11.699], [-4.443, 5.508, 11.699], [-9.653, 8.129, 11.694], [-0.537, 0.273, 11.7], [-5.757, 2.892, 11.699], [-10.971, 5.504, 11.694], [-1.188, 2.235, 12.556], [-6.409, 4.858, 12.525], [-11.62, 7.474, 12.564], [0.125, 4.855, 12.568], [-5.096, 7.477, 12.564], [-10.303, 10.091, 12.535], [-3.104, 3.198, 12.861], [-8.346, 5.829, 12.814], [-13.521, 8.427, 12.826], [-1.804, 5.823, 12.837], [-6.994, 8.428, 12.841], [-12.229, 11.057, 12.824], [-5.015, 2.523, 13.769], [-10.216, 5.127, 13.742], [-15.41, 7.732, 13.746], [-3.705, 5.135, 13.771], [-8.899, 7.747, 13.741], [-14.091, 10.358, 13.745], [-4.319, 10.373, 15.445], [-4.444, 7.156, 15.979], [-7.886, 12.149, 16.108], [-7.482, 8.667, 16.272], [-10.943, 13.682, 16.147], [-10.516, 10.187, 15.481], [-13.996, 15.225, 15.586], [-13.933, 11.908, 16.273], [-17.011, 16.742, 16.392], [-16.988, 13.454, 15.94], [-7.315, 5.338, 18.832], [-4.49, 7.204, 19.252], [-10.478, 6.93, 19.285], [-7.613, 8.774, 19.366], [-13.621, 8.507, 19.291], [-10.707, 10.319, 18.873], [-16.734, 10.067, 18.917], [-13.866, 11.917, 19.392], [-19.916, 11.672, 19.469], [-16.985, 13.473, 19.198], [-6.486, 7.386, 22.342], [-6.236, 3.982, 22.342], [-9.615, 8.957, 22.342], [-9.365, 5.553, 22.342], [-12.743, 10.528, 22.342], [-12.494, 7.124, 22.342], [-15.872, 12.099, 22.342], [-15.622, 8.695, 22.342], [-19.001, 13.67, 22.342], [-18.751, 10.266, 22.342], [-5.61, 9.132, 25.202], [-5.36, 5.728, 25.202], [-8.738, 10.702, 25.202], [-8.489, 7.299, 25.202], [-11.867, 12.273, 25.202], [-11.617, 8.87, 25.202], [-14.996, 13.844, 25.202], [-14.746, 10.441, 25.202], [-18.124, 15.415, 25.202], [-17.875, 12.012, 25.202]]}, "structure_relaxed_by_DFT": {"cell_angstrom": [[2.629, 5.237, 0.0], [-15.643, 7.855, 0.0], [0.0, 0.0, 30.702]], "elements": ["N", "N", "N", "N", "N", "N", "Ta", "Ta", "Ta", "Ta", "Ta", "Ta", "N", "N", "N", "N", "N", "N", "Ta", "Ta", "Ta", "Ta", "Ta", "Ta", "N", "N", "N", "N", "N", "N", "Ta", "Ta", "Ta", "Ta", "Ta", "Ta", "N", "N", "N", "N", "N", "N", "Ta", "Ta", "Ta", "Ta", "Ta", "Ta", "N", "N", "N", "N", "N", "N", "Ta", "Ta", "Ta", "Ta", "Ta", "Ta", "N", "N", "N", "N", "N", "N", "Ta", "Ta", "Ta", "Ta", "Ta", "Ta", "N", "N", "N", "N", "N", "N", "Ta", "Ta", "Ta", "Ta", "Ta", "Ta", "Pb", "Pb", "Pb", "Pb", "Pb", "Pb", "Pb", "Pb", "Pb", "Pb", "Pb", "Pb", "Pb", "Pb", "Pb", "Pb", "Pb", "Pb", "Pb", "Pb", "Pb", "Pb", "Pb", "Pb", "Pb", "Pb", "Pb", "Pb", "Pb", "Pb", "Pb", "Pb", "Pb", "Pb", "Pb", "Pb", "Pb", "Pb", "Pb", "Pb"], "positions_angstrom": [[-5.048, 4.174, 5.5], [-10.262, 6.792, 5.5], [0.167, 1.555, 5.5], [-3.733, 6.792, 5.5], [-8.947, 9.41, 5.5], [1.482, 4.174, 5.5], [-1.351, 0.678, 6.269], [-6.566, 3.297, 6.269], [-11.78, 5.915, 6.269], [-0.037, 3.297, 6.269], [-5.251, 5.915, 6.269], [-10.466, 8.533, 6.269], [-1.908, 4.236, 6.782], [-7.122, 6.854, 6.782], [-12.336, 9.473, 6.782], [-3.222, 1.618, 6.782], [-8.437, 4.236, 6.782], [-13.651, 6.854, 6.782], [-3.826, 3.561, 7.394], [-9.041, 6.179, 7.394], [-14.255, 8.797, 7.394], [-2.512, 6.179, 7.394], [-7.726, 8.797, 7.394], [-12.941, 11.416, 7.394], [-0.613, 1.947, 8.01], [-5.828, 4.566, 8.01], [-11.042, 7.184, 8.01], [0.702, 4.566, 8.01], [-4.513, 7.184, 8.01], [-9.728, 9.802, 8.01], [-2.552, 1.282, 8.775], [-7.767, 3.9, 8.775], [-12.982, 6.518, 8.775], [-1.238, 3.9, 8.775], [-6.452, 6.518, 8.775], [-11.667, 9.137, 8.775], [-3.176, 4.873, 9.154], [-8.39, 7.491, 9.154], [-13.605, 10.11, 9.154], [-4.491, 2.255, 9.154], [-9.705, 4.873, 9.154], [-14.92, 7.491, 9.154], [0.094, 1.592, 10.005], [-5.118, 4.209, 10.005], [-10.335, 6.828, 10.001], [1.408, 4.211, 10.004], [-3.804, 6.828, 10.009], [-9.019, 9.446, 10.001], [-1.852, 2.569, 10.448], [-7.068, 5.188, 10.443], [-12.266, 7.798, 10.456], [-0.526, 5.182, 10.462], [-5.738, 7.799, 10.457], [-10.969, 10.425, 10.438], [-3.802, 1.91, 11.25], [-9.02, 4.526, 11.24], [-14.232, 7.146, 11.238], [-2.488, 4.527, 11.251], [-7.702, 7.149, 11.24], [-12.918, 9.764, 11.238], [0.776, 2.886, 11.695], [-4.436, 5.508, 11.703], [-9.651, 8.125, 11.69], [-0.536, 0.272, 11.697], [-5.753, 2.885, 11.703], [-10.967, 5.505, 11.69], [-1.178, 2.231, 12.555], [-6.403, 4.853, 12.544], [-11.627, 7.476, 12.566], [0.122, 4.855, 12.574], [-5.093, 7.474, 12.577], [-10.3, 10.088, 12.536], [-3.108, 3.2, 12.831], [-8.356, 5.836, 12.794], [-13.53, 8.433, 12.815], [-1.796, 5.82, 12.822], [-7.003, 8.434, 12.825], [-12.241, 11.064, 12.796], [-4.984, 2.511, 13.738], [-10.214, 5.121, 13.711], [-15.4, 7.732, 13.717], [-3.677, 5.114, 13.742], [-8.889, 7.75, 13.71], [-14.089, 10.355, 13.716], [-4.23, 10.309, 15.42], [-4.336, 7.085, 15.994], [-7.704, 12.06, 16.145], [-7.396, 8.62, 16.231], [-10.901, 13.662, 16.141], [-10.416, 10.149, 15.44], [-13.964, 15.194, 15.556], [-13.811, 11.839, 16.262], [-17.004, 16.712, 16.364], [-16.929, 13.397, 15.992], [-7.354, 5.479, 18.629], [-4.534, 7.334, 19.24], [-10.501, 7.064, 19.248], [-7.626, 8.906, 19.28], [-13.595, 8.621, 19.266], [-10.726, 10.452, 18.599], [-16.689, 10.169, 18.8], [-13.86, 12.04, 19.317], [-19.945, 11.81, 19.383], [-16.971, 13.6, 19.222], [-6.481, 7.358, 22.17], [-6.232, 3.954, 22.17], [-9.61, 8.929, 22.17], [-9.36, 5.525, 22.17], [-12.738, 10.5, 22.17], [-12.489, 7.096, 22.17], [-15.867, 12.071, 22.17], [-15.618, 8.667, 22.17], [-18.996, 13.642, 22.17], [-18.746, 10.238, 22.17], [-5.605, 9.103, 25.03], [-5.355, 5.7, 25.03], [-8.733, 10.674, 25.03], [-8.484, 7.27, 25.03], [-11.862, 12.245, 25.03], [-11.612, 8.841, 25.03], [-14.991, 13.816, 25.03], [-14.741, 10.412, 25.03], [-18.12, 15.387, 25.03], [-17.87, 11.983, 25.03]]}, "work_of_adhesion_is_capped": "The calculated work to part is larger than the metal's own work of cohesion, so the work of adhesion is the latter. The work to part is the interface's, and a margin of under about 0.1 J/m² doesn't settle which would break first.", "run_times": ["search of a film's placings with PET-MAD (124 atoms): 118 s on 16 vCPUs (AMD EPYC).", "r²SCAN+rVV10 relaxation of a slab, 6 runs (40 to 124 atoms): 70 to 655 s each on 16 vCPUs (AMD EPYC, Intel Xeon)."]}